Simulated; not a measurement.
{"formula": "CoSO4", "space_group": "Pmn2_1", "property": "effective masses", "method": {"name": "r²SCAN+U without spin–orbit coupling or phonons, as the bare bands' conductivity masses, averaged over each edge's carriers at 300 K", "program": "The DFT code and BoltzTraP2 26.3.1"}, "notes": ["A carrier's mass is the harmonic mean over directions.", "The distance to the next band is the least at one k-point, among the states within 0.1 eV of the edge.", "The masses are averaged over magnetic domains.", "The moments are held in their order, which a real crystal may have lost at 300 K. Another order, even of nearly the same energy, can halve or double a heavy mass.", "These masses can depend strongly on the U, and with the same U two codes differed by a quarter in one of our tests. Real carriers in such a crystal may hop as small polarons, which are left out.", "The remaining notes are on the crystal's structure and ground state.", "In our tests on oxides, the gap in r²SCAN with a U missed measured ones by 0.5 eV on average, and was about as often too wide as too narrow.", "r²SCAN+U can choose the wrong magnetic order, or give one to a crystal that really has none."], "caution": "Some of these results are doubtful; see the notes after them.", "structure": {"cell": {"a": 5.904, "b": 4.708, "c": 4.676}, "sites": [["Co", "2a", 0, 0.0868, 0], ["S", "2a", 0, 0.6694, 0.4293], ["O", "2a", 0, 0.3736, 0.3403], ["O", "2a", 0, 0.6983, 0.74], ["O", "4b", 0.1989, 0.8238, 0.2995]], "relaxed_in": "r²SCAN+U (U = 2.3 eV on Co)", "starting_structure": "a calculated one from the Open Quantum Materials Database"}, "values": {"electron_mass_mₑ": 31, "electron_masses_by_direction_mₑ": {"along c": 24, "along a": 31, "along b": 48}, "electron_density_of_states_mass_mₑ": 17, "effective_density_of_conduction_states_at_300_K_per_cm3": 1.7e+21, "distance_to_the_next_conduction_band_of_its_spin_eV": 0.0, "hole_mass_mₑ": 4.4, "hole_masses_by_direction_mₑ": {"along a": 3.3, "along c": 3.8, "along b": 8.7}, "hole_density_of_states_mass_mₑ": 4.5, "effective_density_of_valence_states_at_300_K_per_cm3": 2.4e+20, "distance_to_the_next_valence_band_of_its_spin_eV": 0.12}, "ground_state": {"method": "r²SCAN+U", "program": "dft", "energy_above_hull_meV_per_atom": 38, "magnetic_order": "antiferromagnetic"}, "notes_on_the_results": {"notes": ["The magnetic cell is twice as large as the crystal's primitive cell. That folds the bands, so the next band can be the same one, brought from another wavevector.", "The remaining notes are on the crystal's structure and ground state.", "The crystal lies 38 meV per atom above another structure of this formula, one from the Materials Project in space group Cmcm."], "on_the_method": {"known_error": "We have no test on magnets or on bands as narrow as its electrons' and holes', whose masses depend strongly on the functional and the U, and whose real carriers often hop as small polarons."}}, "run_times": {"this_property": ["r²SCAN+U single point with band energies, 4 runs (24 atoms, 144 k-points, spin-polarised): from 43 s (bands at 72 k-points) to 2.2 min (bands at 320 k-points) on 16 vCPUs (AMD EPYC), summing to 6.2 min.", "BoltzTraP2, band interpolation and Boltzmann transport (24 atoms, 14 bands, 265 irreducible k-points): 7 s on 4 vCPUs (AMD EPYC).", "Together these used 1.7 vCPU-hours."]}}